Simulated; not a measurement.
{"formula": "CaY2Ni4Ga2", "space_group": "C2/m", "property": "plasma frequency and Fermi velocity", "method": {"name": "r²SCAN", "program": "The DFT code and BoltzTraP2 26.3.1", "known_error": "In our tests on 28 metals, its plasma frequencies missed the measured ones by 13% in the median and were mostly too high, most of all in the magnets Fe and FeSn, at 1.7 and 2.6 times the measured."}, "notes": ["BoltzTraP2 interpolated the bands from 2880 irreducible k-points. The sums over the Fermi surface are at 300 K, without spin–orbit coupling. The plasma frequency is Drude's, unscreened. All electrons are taken to have one mean free path λ, which isn't calculated. Correlations that make electrons heavier are left out."], "structure": {"cell": {"a": 10.045, "b": 4.072, "c": 7.997, "beta": 99}, "sites": [["Ca", "2a", 0, 0, 0], ["Y", "4i", 0.3783, 0, 0.6207], ["Ni", "4i", 0.0886, 0, 0.6287], ["Ni", "4i", 0.2582, 0, 0.9133], ["Ga", "4i", 0.3183, 0, 0.2214]], "relaxed_in": "r²SCAN", "starting_structure": "a calculated one from the Open Quantum Materials Database"}, "values": {"plasma_frequency_eV": 3.36, "rms_fermi_velocity_1e5_m_per_s": 3.53, "resistivity_times_mean_free_path_1e-16_ohm_m2": 17.1, "lowest_plasma_frequency_eV": 2.37, "highest_plasma_frequency_eV": 4.47, "resistivity_times_mean_free_path_along_best_axis_1e-16_ohm_m2": 10.8, "resistivity_times_mean_free_path_along_worst_axis_1e-16_ohm_m2": 27.5}, "ground_state": {"method": "r²SCAN", "program": "dft", "energy_above_hull_meV_per_atom": 14, "magnetic_order": "none"}, "notes_on_the_results": {"notes": ["The plasma frequency is 4.47 eV along b, 2.89 at 8° from the normal to the ab plane and 2.37 at 8° from a, with a root mean square of 3.36. On their own k-mesh, these sums have 0.62 states per eV and atom at the Fermi level.", "The resistivity times λ is 10.8 × 10⁻¹⁶ Ω m² along b, 21.8 normal to the ab plane and 27.5 along a, with a harmonic mean of 17.1."]}, "run_times": {"this_property": ["r²SCAN single point with band energies, 9 runs (9 atoms, 300 k-points): from 15 s (bands at 134 k-points) to 31 s (bands at 960 k-points) on 16 vCPUs (AMD EPYC), summing to 3.5 min.", "BoltzTraP2, band interpolation and Boltzmann transport, 4 runs (9 atoms, 6 bands): from 3 s (134 irreducible k-points) to 48 s (2,880 irreducible k-points) on 4 vCPUs (AMD EPYC), summing to 61 s.", "Together these used 59 vCPU-minutes."]}}